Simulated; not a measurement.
{"formula": "LaZnAsO", "space_group": "P4/nmm", "property": "point defect", "of": {"defect": "interstitial H"}, "method": {"name": "r²SCAN supercell at one k-point, searched from several starting structures in PBEsol, corrected for its size, and set against HSE06's band edges", "program": "VASP 6.6.1, with our DFT code for the band edges and the permittivity, and pydefect 0.10.1 for the correction", "known_error": "Hydrogen's levels were 0.07 eV from measured ones on average in eight semiconductors; formation energies were 0.5 eV off for Schottky and Frenkel pairs, nearly all in halides, and a like calculation of neutral oxygen vacancies was 0.8 eV off."}, "notes": ["Charges from +1 to −1 were calculated, in a supercell of 64 atoms whose images lie 11.6 Å apart. There, at one mean-value k-point, away from Γ, VASP relaxed ten defect structures with PBEsol, and then, with r²SCAN, the best at each charge that the defect held. A relaxation stops, often at its first step in the second functional, once it is predicted to gain under 4 meV more in the first or 8 meV in the second, and that gain is counted. One that runs out of steps may have up to 50 meV left. The size correction (after Kumagai and Oba) uses a static permittivity of 20 to 26 by axis.", "H₂ is taken as no richer than at 1000 K and 1 bar, and all else is at 0 K. Steam and hydrogen's other gaseous compounds are counted only as solids at 0 K, so in a crystal that hydrogen reduces easily the true formation energy is higher.", "Only its likeliest places were calculated, so a lower one may have been missed. Only the nearest neighbours are listed, so longer bonds may be left out."], "values": {"host_band_gap_eV": 1.31, "stable_charges": [1, -1], "transition_levels": [{"charges": "+1/-1", "above_valence_band_eV": 0.82, "below_conduction_band_eV": 0.48}], "formation_energy_with_fermi_level_at_valence_band_top_eV": {"+1": 1.21, "-1": 2.86}, "formation_energy_with_fermi_level_in_mid_gap_eV": 1.86, "growth_for_these_energies": {"favours_the_defect": "most", "chemical_potentials_from_elements_at_0_K_eV": {"H": -0.71}, "in_equilibrium_with": ["H₂ gas at 1000 K and 1 bar"]}}, "structure": {"origin_choice": 2, "cell": {"a": 4.09, "c": 9.109}, "sites": [["La", "2c", 0.25, 0.25, 0.3662], ["Zn", "2a", 0.75, 0.25, 0], ["As", "2c", 0.25, 0.25, 0.8314], ["O", "2b", 0.75, 0.25, 0.5]], "relaxed_in": "r²SCAN", "starting_structure": "a calculated one from the Materials Project"}, "ground_state": {"method": "r²SCAN", "program": "our DFT code", "energy_above_hull_meV_per_atom": 0, "magnetic_order": "none"}, "notes_on_the_results": {"notes": ["Aligned by the mean electrostatic potential, HSE06's valence-band top lies 0.22 eV below r²SCAN's, and its conduction-band bottom 0.21 eV above r²SCAN's, whose gap is 0.88 eV with the supercell's settings. Unless it is said below, a deep level stays put while those edges move, so its depth changes by that edge's shift.", "The level (+1/−1) takes more than one electron at once (negative U), and there the charge 0 lies 0.48 eV higher by a hydrogen-like estimate.", "At a charge of +1, it has 1 As at 1.55 Å. At a charge of −1, it has 4 Zn at 2.13 to 2.25 Å and 1 La at 2.21 Å.", "The remaining notes are on the crystal's structure and ground state.", "At its size, the gap in r²SCAN is typically 20 to 40% too narrow, by our tests, and can be under half the real one."]}, "run_times": {"this_property": ["Our DFT code, r²SCAN single point (8 atoms, 64 k-points): 7 s on 4 vCPUs (AMD EPYC).", "Our DFT code, HSE06 single point with band energies (8 atoms, 147 k-points, bands at 3 k-points): 74 s on 16 vCPUs (AMD EPYC).", "Our DFT code, r²SCAN single point with band energies (8 atoms, 128 k-points, bands at 4 k-points): 8 s on 4 vCPUs (AMD EPYC).", "Our DFT code, r²SCAN DFPT Γ-point phonons, permittivity and Born charges with their ground state (8 atoms, 144 k-points, 1,152-point k-mesh for the density and further k-points of its own for the field's response): 57 s on 16 vCPUs (AMD EPYC).", "pydefect, finite-size charge corrections, 10 runs: 2 to 3 s each on 4 vCPUs (AMD EPYC), summing to 21 s.", "Its runs, timed or not, include those on the perfect crystal, and any on an element, but not those behind its hull of competing phases."]}}